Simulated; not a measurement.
{"formula": "ThVO4Br", "space_group": "C2/m", "property": "effective masses", "method": {"name": "r²SCAN without spin–orbit coupling or phonons, as the bare bands' conductivity masses, averaged over each edge's carriers at 300 K", "program": "The DFT code and BoltzTraP2 26.3.1"}, "notes": ["A carrier's mass is the harmonic mean over directions.", "The distance to the next band is the least at one k-point, among the states within 0.1 eV of the edge.", "Values are capped at 50 mₑ. A heavier mass is only rough, and the interpolation's noise can make it far too light.", "In reality an actinide's 5f bands are much changed by spin–orbit coupling and by correlation, which are left out, so the figures for any edge that is made of them are only a rough guide.", "Coordinates of k are in the reciprocal axes of the conventional cell.", "The remaining notes are on the crystal's structure and ground state.", "In our tests on thirteen oxides of pentavalent V, the gap in r²SCAN was from 13% narrower than the measured one to 30% wider, and more often wider."], "caution": "Some of these results are doubtful; see the notes after them.", "structure": {"cell": {"a": 10.499, "b": 7.199, "c": 6.871, "beta": 105.12}, "sites": [["Th", "4i", 0.2425, 0, 0.1358], ["V", "4i", 0.3642, 0, 0.7329], ["O", "4i", 0.2917, 0, 0.4833], ["O", "4i", 0.4709, 0, 0.2245], ["O", "8j", 0.1891, 0.3175, 0.1406], ["Br", "4i", 0.0187, 0, 0.7546]], "relaxed_in": "r²SCAN", "starting_structure": "a calculated one from the Alexandria database"}, "values": {"electron_mass_mₑ": 5.4, "electron_masses_by_direction_mₑ": {"along a": 4.0, "along b": 6.0, "normal to the ab plane": 7.4}, "electron_density_of_states_mass_mₑ": 7.2, "effective_density_of_conduction_states_at_300_K_per_cm3": 4.9e+20, "conduction_bottom_at": "zone-boundary point k = (0, 0, 0.5)", "distance_to_the_next_conduction_band_eV": 0.01, "hole_mass_mₑ": 1.1, "hole_masses_by_direction_mₑ": {"along c": 0.37, "normal to the bc plane": "over 50", "along b": "over 50"}, "hole_density_of_states_mass_mₑ": 8.7, "effective_density_of_valence_states_at_300_K_per_cm3": 6.4e+20, "valence_top_at": "Γ", "distance_to_the_next_valence_band_eV": 0.51}, "ground_state": {"method": "r²SCAN", "program": "dft", "energy_above_hull_meV_per_atom": 0, "magnetic_order": "none"}, "notes_on_the_results": {"notes": ["Holes, whose edge lies at Γ: 0.37 mₑ along c, 850 normal to the bc plane and 1500 along b, with a harmonic mean of 1.12. Their density-of-states mass, with all bands and valleys, is 8.68 mₑ. At the edge's own wavevector, the next band lies 0.61 eV lower. Among the states within 0.1 eV of the edge, that vertical distance falls to about 0.51 eV."], "on_the_method": {"known_error": "We have no test on bands as narrow as its electrons', whose masses depend strongly on the functional, and whose real carriers often hop as small polarons."}}, "run_times": {"this_property": ["r²SCAN single point with band energies, 5 runs (14 atoms, 48 k-points): from 9 s (bands at 60 k-points) to 28 s (bands at 320 k-points) on 16 vCPUs (Intel Xeon), summing to 82 s.", "BoltzTraP2, band interpolation and Boltzmann transport (14 atoms, 5 bands, 575 irreducible k-points): 5 s on 4 vCPUs (AMD EPYC).", "Together these used 22 vCPU-minutes."]}}